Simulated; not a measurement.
{"formula": "Gd3Os2O10", "space_group": "P-1", "property": "electric field gradients and quadrupole couplings", "method": {"name": "r²SCAN", "program": "dft", "known_error": "These runs use the DFT code's usual PAW data, as the ground state did."}, "notes": ["The gradients are for atoms at rest. Vzz is the tensor's principal value of largest size. A coupling is the size of eQVzz/h, for the isotope's tabulated quadrupole moment Q (Stone, IAEA, INDC(NDS)-0833, 2021). A site's number counts its element's sites in the structure's order.", "Spin–orbit coupling is left out, which can move the gradients at and beside Gd and Os. In our tests it moved some heavy elements' by next to nothing, and Bi's in Bi₂Se₃ by over half.", "The gradient at Gd1 and Gd2 is less sure than the known error says: in our tests on three metals, Gd's was 0.4 to 1.6 times the measured one.", "We haven't compared a gradient at Os with measurement, so the known error doesn't cover it.", "The gradients are those of the magnetic state, whose order, uneven filling of the orbitals or slight distortion can give a site a gradient or an asymmetry that the structure's symmetry forbids. Where it makes a site's atoms differ, the largest is given. An NQR line leaves out the hyperfine field of that order, which would split it.", "The gradient at Os depends on how its open d shell is filled, which spin–orbit coupling, left out here, can change. In our tests on four salts of Fe with nearly degenerate d orbitals, the splittings were mostly 1.6 to 3 times too large.", "The remaining notes are on the crystal's structure and ground state.", "Without a U, r²SCAN can turn an insulating oxide or halide with moments into a metal.", "The magnetic orders were compared without spin–orbit coupling, which is strong on Os, and can change which is lowest.", "r²SCAN can give a metal moments that are too large, or that the real one lacks, and can choose the wrong order."], "caution": "The crystal's structure or ground state is in some doubt; see the notes after the results.", "values": {"sites": {"Gd1": {"Vzz_1e21_V_per_m2": 13.1, "asymmetry": 0.47, "isotope": "155Gd", "quadrupole_coupling_size_MHz": 404, "highest_NQR_line_MHz": 209}, "Gd2": {"Vzz_1e21_V_per_m2": -18.1, "asymmetry": 0.5, "isotope": "155Gd", "quadrupole_coupling_size_MHz": 557, "highest_NQR_line_MHz": 290}, "Os": {"Vzz_1e21_V_per_m2": -17.5, "asymmetry": 0.64, "Vzz_axis": "towards a neighbouring O", "isotope": "189Os", "quadrupole_coupling_size_MHz": 363, "highest_NQR_line_MHz": 194}, "O1": {"Vzz_1e21_V_per_m2": 4.01, "asymmetry": 0.73, "isotope": "17O", "quadrupole_coupling_size_MHz": 2.48, "highest_NQR_line_MHz": 0.686}, "O2": {"Vzz_1e21_V_per_m2": 7.48, "asymmetry": 0.18, "isotope": "17O", "quadrupole_coupling_size_MHz": 4.63, "highest_NQR_line_MHz": 1.38}, "O3": {"Vzz_1e21_V_per_m2": 7.37, "asymmetry": 0.22, "isotope": "17O", "quadrupole_coupling_size_MHz": 4.56, "highest_NQR_line_MHz": 1.36}, "O4": {"Vzz_1e21_V_per_m2": 3.78, "asymmetry": 0.3, "isotope": "17O", "quadrupole_coupling_size_MHz": 2.34, "highest_NQR_line_MHz": 0.69}, "O5": {"Vzz_1e21_V_per_m2": -7.22, "asymmetry": 0.2, "isotope": "17O", "quadrupole_coupling_size_MHz": 4.47, "highest_NQR_line_MHz": 1.33}}}, "structure": {"cell": {"a": 5.364, "b": 5.368, "c": 7.062, "alpha": 72.32, "beta": 71.58, "gamma": 89.02}, "sites": [["Gd", "1a", 0, 0, 0], ["Gd", "2i", 0.2571, 0.7504, 0.518], ["Os", "2i", 0.3631, 0.3679, 0.1736], ["O", "2i", 0.075, 0.571, 0.1864], ["O", "2i", 0.1087, 0.0629, 0.2846], ["O", "2i", 0.3104, 0.3517, 0.4632], ["O", "2i", 0.3755, 0.8691, 0.7719], ["O", "2i", 0.3903, 0.3134, 0.9063]], "relaxed_in": "r²SCAN", "starting_structure": "a guess, made by putting other elements into another crystal's structure, and relaxing or resizing it with learned potentials"}, "ground_state": {"method": "r²SCAN", "program": "dft", "energy_above_hull_meV_per_atom": 18, "magnetic_order": "antiferromagnetic", "kind_of_order_is_decided_in_this_method": false}, "notes_on_the_results": {"notes": ["By Löwdin's projections in the DFT code, Os's d orbitals hold 5.73 electrons, and dxy + dx²−y² − (dxz + dyz)/2 − dz² is +0.03, with z along the axis of Vzz. These counts move charge from anions to cations, so they compare only between sites with like neighbours, and to about 0.03 electron. A positive imbalance makes Vzz more positive, but uneven p orbitals, which aren't counted, often outweigh it.", "At Gd1, Gd2, O1, O2, O3, O4 and O5, a coarser mesh of k-points may change the gradient by up to a quarter, or by 0.04 × 10²¹ V/m² where it is small.", "The remaining notes are on the crystal's structure and ground state.", "The crystal's relaxation began in space group C2/m with 15 atoms in the primitive cell, and didn't keep that symmetry.", "The magnetic order is undecided, since the lowest states are too close to rank with confidence.", "The ground state's Fermi level lies about 0.3 eV below a gap of about 0.3 eV, with 2 holes between them for every 30 atoms."]}, "run_times": {"this_property": ["r²SCAN single point with electric field gradients (30 atoms, 280 k-points, spin-polarised): 6.4 min on 16 vCPUs (Intel Xeon).", "r²SCAN single point with electric field gradients on a coarser k-mesh as a check (30 atoms, 160 k-points, spin-polarised): 3.1 min on 16 vCPUs (Intel Xeon).", "r²SCAN single point (30 atoms, 288 k-points, spin-polarised): 5.0 min on 16 vCPUs (AMD EPYC).", "Together these used 3.9 vCPU-hours."]}}